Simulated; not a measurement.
{"material": "amorphous SiO₂/largely crystalline HfO₂ with an oxide layer of 75% Ca and 25% Sr", "family": "dipole layers between amorphous silica and largely crystalline hafnia", "design": {"dopant": "Sr", "codopant": "Ca", "share": 75}, "added_cations_1e14_per_cm2": {"Ca": 5.44, "Sr": 1.81}, "method": "Learned potentials made this structure. NEP89 quenched the two films, and PET-MAD relaxed them, and then, with every mass set to 25 u, melted the middle of the stack at 5000 K, held it at 3200 K for 4.5 ps, cooled it to 1400 K in 9 ps and then to 100 K, and relaxed it. r²SCAN at 500 eV (PAW, Γ point, dipole correction) then relaxed it for up to 12 steps, towards 0.12 eV/Å. Atoms tagged 0 stayed where the potentials put them, and those tagged 2 moved as one body. The undoped stacks' and crystalline oxides' values were calculated beforehand in the DFT code, with the same PAW files. A threshold shift is the vacuum step of a blank, which is the same stack with a layer of HfO₂, less this stack's.", "check_against_measurements": "This method missed its check: for six elements, differences between mean shifts were 0.32 V off, where 0.25 was allowed and predicting no change gives 0.44. That supports a large change's direction, and not its size. The other quantities are unchecked. No measured shift was compared for Ca. Measured with Sr alone, in other stacks: the most negative of five caps of unknown dose (Kirsch et al., Applied Physics Letters, 2008), whose shifts were 0.25 to 0.6 V in size (Sivasubramani et al., VLSI Symposium 2007).", "limits": "There is no silicon channel, gate metal or fixed charge, and the layer was put at the interface by hand. The potentials have no explicit long-range electrostatics. PET-MAD's energies favour large dipoles more than r²SCAN's do, so it probably exaggerates differences between layers. The slab's free faces can set its gap. The melt's height is fixed by an assumed volume for each oxide, which the added thickness mostly repeats.", "note": "This is one small glass. Its step scatters from glass to glass by 0.6 to 1.2 V, depending on the layer, so only the mean of many is a prediction. A state's shares are as the DFT code divides it among the atoms, and another division would give other shares.", "zero_of_the_shifts": "The blank only adds HfO₂ to HfO₂, which should shift nothing, yet its vacuum step lies 0.26 ± 0.05 V from that of the stack with no layer, for an unknown cause. So the zero of these shifts is unsure by about that much, and those from the blank were mostly more negative than the measured ones.", "threshold_shift_of_all_cells_V": {"mean": -0.994, "standard_error": 0.088, "cells": 128, "mean_from_the_stack_with_no_layer": -0.729}, "r2SCAN": {"vacuum_step_hafnia_less_silica_eV": -0.808, "slab_gap_eV": 3.86, "highest_filled_state_shares": {"O": 0.95, "Si": 0.02, "Hf": 0.0, "Ca": 0.03, "Sr": 0.0}, "lowest_empty_state_shares": {"O": 0.41, "Si": 0.0, "Hf": 0.59, "Ca": 0.0, "Sr": 0.0}, "threshold_shift_V": -0.198, "largest_force_left_eV_per_angstrom": 0.08, "dopants": {"Ca": {"effective_coordination_number": 4.86, "oxygen_bond_angstrom": 2.346, "share_of_its_oxygens_on_Si": 0.42, "share_of_its_oxygens_on_Hf": 0.62}, "Sr": {"effective_coordination_number": 6.26, "oxygen_bond_angstrom": 2.566, "share_of_its_oxygens_on_Si": 0.43, "share_of_its_oxygens_on_Hf": 0.57}}, "Si_O_Si_bridges": 43, "oxygens_on_one_Si": 10, "O_O_bonds": 0}, "structure_from_the_learned_potentials": {"cell_angstrom": [10.5, 10.5, 29.0], "elements": "O Si O Si O O O O O O Si O Si O O O O Si O Si O O O Si O O Si O O O O Si Si Si O O Si O Si O O O O O O O Si Si Si O Si O Si Si O Si O O O O Si O Si Si O O O O O O Si O O Hf O O Hf Hf Hf Hf O Hf O O Hf O Hf Hf Hf Hf O Hf O O O Hf O O Hf Hf O O O O O O O O O O O Hf Hf O O O O O Hf O Hf Hf O Hf Hf O O O Hf O O O O O O O Hf O O O O O O O Ca Ca Ca Ca Sr O Sr O O O O Ca O Ca O O", "tags": "0111001110100100101001000110011000001110001100011101000001111011111110112112122221121222211112211221122221221212112122212112111222211211111212111111111111111111", "positions_angstrom": [[3.092, 1.121, 7.754], [1.555, 1.032, 11.68], [5.447, 5.972, 9.739], [7.223, 10.498, 10.848], [2.183, 6.984, 5.962], [3.866, 6.94, 8.003], [0.392, 5.993, 10.699], [8.336, 9.597, 11.681], [1.773, 1.722, 10.162], [9.058, 6.115, 8.672], [1.25, 9.005, 10.305], [5.565, 9.463, 7.595], [1.804, 0.98, 8.719], [10.274, 8.372, 9.907], [3.583, 2.873, 5.939], [0.832, 9.074, 6.601], [7.13, 4.132, 10.459], [8.568, 6.41, 7.161], [1.932, 9.894, 9.174], [7.041, 9.083, 8.157], [3.903, 4.361, 8.236], [2.746, 1.303, 12.673], [1.005, 6.893, 8.274], [4.42, 4.039, 6.722], [9.868, 6.897, 6.272], [5.969, 0.404, 11.789], [6.095, 1.312, 13.185], [9.535, 0.22, 5.593], [8.294, 2.97, 8.222], [2.008, 6.309, 12.841], [2.256, 7.814, 10.698], [8.001, 0.454, 6.125], [0.483, 0.132, 6.327], [3.167, 1.306, 6.148], [6.786, 10.088, 5.388], [8.024, 4.979, 6.538], [5.723, 6.947, 13.454], [7.606, 3.505, 15.204], [8.517, 2.581, 14.298], [7.524, 7.674, 7.403], [7.779, 2.079, 5.947], [0.487, 0.898, 7.774], [6.885, 9.322, 9.74], [7.764, 6.759, 11.0], [7.997, 10.326, 7.655], [5.934, 3.531, 6.929], [3.774, 6.914, 6.358], [8.144, 2.958, 9.868], [1.922, 6.325, 11.242], [1.128, 9.944, 11.621], [7.532, 3.424, 6.871], [5.764, 5.71, 12.318], [3.947, 5.738, 9.11], [5.308, 9.598, 5.998], [4.627, 8.132, 5.647], [0.841, 7.464, 6.75], [4.285, 0.281, 5.581], [9.565, 3.296, 10.572], [7.76, 1.405, 10.22], [0.101, 1.556, 12.238], [10.317, 3.15, 12.009], [4.343, 5.45, 5.894], [10.332, 6.803, 9.409], [6.559, 5.622, 10.876], [9.345, 3.625, 13.255], [4.267, 7.618, 13.615], [6.258, 6.411, 14.884], [3.006, 5.421, 10.414], [7.733, 1.598, 13.229], [1.712, 0.873, 5.516], [8.082, 7.988, 12.093], [1.168, 3.951, 12.194], [3.688, 3.103, 21.606], [8.299, 8.314, 18.126], [6.756, 6.972, 17.809], [8.889, 8.35, 23.56], [2.635, 7.109, 14.699], [10.186, 3.098, 23.188], [2.274, 8.351, 22.088], [4.938, 3.099, 23.19], [6.409, 10.099, 21.798], [6.015, 3.091, 19.204], [4.765, 8.393, 19.885], [8.938, 6.598, 21.603], [0.566, 10.113, 19.691], [8.888, 1.352, 23.56], [10.185, 6.598, 23.188], [10.187, 10.098, 23.189], [7.523, 1.349, 22.085], [0.544, 8.101, 16.622], [1.612, 6.96, 18.018], [5.095, 6.301, 16.51], [0.742, 6.541, 15.354], [8.938, 10.098, 21.603], [3.64, 8.352, 23.564], [0.281, 6.387, 19.442], [9.46, 1.586, 15.142], [3.639, 4.856, 23.564], [2.273, 4.852, 22.089], [5.84, 6.696, 19.653], [9.593, 6.772, 17.627], [0.83, 4.849, 23.611], [3.639, 1.352, 23.563], [8.889, 4.85, 23.561], [1.16, 6.601, 21.8], [3.466, 5.492, 15.598], [8.939, 3.099, 21.602], [6.082, 8.348, 23.608], [1.43, 2.874, 17.928], [6.411, 3.098, 21.8], [9.344, 7.657, 13.001], [4.937, 10.098, 23.19], [3.255, 8.369, 18.48], [9.385, 9.234, 16.599], [6.081, 1.349, 23.611], [7.244, 8.292, 19.982], [1.16, 3.099, 21.801], [1.16, 10.101, 21.8], [7.524, 4.849, 22.085], [1.895, 1.269, 19.998], [2.272, 1.35, 22.089], [2.876, 1.33, 17.946], [1.567, 9.824, 17.885], [7.523, 8.35, 22.085], [5.906, 10.06, 19.527], [6.76, 4.874, 19.921], [9.906, 8.455, 19.428], [3.688, 10.1, 21.605], [4.936, 6.598, 23.189], [6.409, 6.598, 21.798], [3.689, 6.602, 21.604], [7.193, 2.585, 17.79], [1.965, 8.47, 20.062], [0.831, 8.349, 23.612], [9.938, 1.233, 19.174], [7.14, 9.978, 17.99], [0.45, 3.02, 19.611], [5.514, 4.532, 17.263], [9.802, 4.626, 19.161], [0.831, 1.348, 23.612], [4.205, 10.299, 18.428], [6.081, 4.848, 23.61], [4.197, 6.428, 18.518], [6.58, 1.357, 20.085], [3.414, 3.524, 12.502], [8.684, 1.021, 17.213], [2.875, 4.638, 17.891], [10.34, 5.748, 13.482], [8.146, 4.79, 17.198], [6.698, 8.114, 12.917], [9.875, 10.064, 13.786], [5.282, 2.702, 13.208], [3.41, 1.553, 16.115], [1.708, 4.865, 19.95], [1.595, 8.933, 15.0], [3.521, 10.453, 14.585], [3.733, 7.991, 16.44], [5.511, 2.66, 15.784], [4.158, 2.688, 18.655], [5.668, 0.531, 14.52]]}, "structure_after_r2SCAN": {"cell_angstrom": [10.5, 10.5, 29.0], "elements": "O Si O Si O O O O O O Si O Si O O O O Si O Si O O O Si O O Si O O O O Si Si Si O O Si O Si O O O O O O O Si Si Si O Si O Si Si O Si O O O O Si O Si Si O O O O O O Si O O Hf O O Hf Hf Hf Hf O Hf O O Hf O Hf Hf Hf Hf O Hf O O O Hf O O Hf Hf O O O O O O O O O O O Hf Hf O O O O O Hf O Hf Hf O Hf Hf O O O Hf O O O O O O O Hf O O O O O O O Ca Ca Ca Ca Sr O Sr O O O O Ca O Ca O O", "tags": "0111001110100100101001000110011000001110001100011101000001111011111110112112122221121222211112211221122221221212112122212112111222211211111212111111111111111111", "positions_angstrom": [[3.092, 1.121, 7.754], [1.486, 1.024, 11.673], [5.441, 5.979, 9.719], [7.154, 10.478, 10.835], [2.183, 6.984, 5.962], [3.866, 6.94, 8.003], [0.365, 5.966, 10.676], [8.24, 9.574, 11.702], [1.73, 1.702, 10.166], [9.058, 6.115, 8.672], [1.247, 8.996, 10.287], [5.565, 9.463, 7.595], [1.804, 0.98, 8.719], [10.266, 8.368, 9.895], [3.583, 2.873, 5.939], [0.832, 9.074, 6.601], [7.072, 4.104, 10.441], [8.568, 6.41, 7.161], [1.933, 9.884, 9.16], [7.041, 9.083, 8.157], [3.903, 4.361, 8.236], [2.586, 1.271, 12.768], [1.005, 6.893, 8.274], [4.42, 4.039, 6.722], [9.868, 6.897, 6.272], [5.824, 0.349, 11.684], [5.934, 1.225, 13.097], [9.535, 0.22, 5.593], [8.294, 2.97, 8.222], [1.964, 6.165, 12.761], [2.235, 7.8, 10.705], [8.001, 0.454, 6.125], [0.483, 0.132, 6.327], [3.167, 1.306, 6.148], [6.786, 10.088, 5.388], [8.024, 4.979, 6.538], [5.612, 6.904, 13.426], [7.374, 3.314, 15.116], [8.337, 2.45, 14.209], [7.524, 7.674, 7.403], [7.779, 2.079, 5.947], [0.487, 0.898, 7.774], [6.871, 9.291, 9.731], [7.712, 6.726, 11.011], [7.997, 10.326, 7.655], [5.934, 3.531, 6.929], [3.774, 6.914, 6.358], [8.084, 2.933, 9.858], [1.905, 6.291, 11.178], [1.131, 9.915, 11.614], [7.532, 3.424, 6.871], [5.693, 5.681, 12.295], [3.947, 5.738, 9.11], [5.308, 9.598, 5.998], [4.627, 8.132, 5.647], [0.841, 7.464, 6.75], [4.285, 0.281, 5.581], [9.5, 3.272, 10.562], [7.684, 1.384, 10.196], [-0.026, 1.456, 12.164], [10.194, 3.049, 12.006], [4.343, 5.45, 5.894], [10.324, 6.804, 9.397], [6.507, 5.59, 10.874], [9.203, 3.518, 13.236], [4.152, 7.595, 13.556], [6.098, 6.298, 14.843], [2.96, 5.41, 10.343], [7.56, 1.544, 13.083], [1.712, 0.873, 5.516], [8.0, 7.962, 12.101], [1.039, 3.838, 12.253], [3.388, 2.729, 21.438], [8.044, 7.957, 17.947], [6.514, 6.586, 17.662], [8.589, 7.975, 23.393], [2.509, 6.926, 14.599], [9.885, 2.724, 23.021], [1.974, 7.976, 21.92], [4.637, 2.724, 23.023], [6.109, 9.724, 21.631], [5.745, 2.721, 19.053], [4.51, 8.016, 19.758], [8.638, 6.224, 21.435], [0.29, 9.76, 19.536], [8.588, 0.977, 23.393], [9.885, 6.224, 23.021], [9.887, 9.723, 23.022], [7.222, 0.974, 21.917], [0.326, 7.812, 16.49], [1.376, 6.601, 17.86], [4.876, 5.923, 16.369], [0.633, 6.287, 15.207], [8.637, 9.723, 21.436], [3.34, 7.977, 23.396], [0.049, 6.038, 19.273], [9.264, 1.43, 15.049], [3.339, 4.481, 23.397], [1.973, 4.478, 21.921], [5.592, 6.323, 19.501], [9.361, 6.435, 17.449], [0.53, 4.475, 23.443], [3.339, 0.978, 23.396], [8.589, 4.476, 23.394], [0.86, 6.226, 21.632], [3.36, 5.124, 15.216], [8.639, 2.725, 21.435], [5.782, 7.974, 23.441], [1.189, 2.501, 17.757], [6.111, 2.724, 21.632], [9.289, 7.63, 12.971], [4.637, 9.724, 23.022], [3.014, 7.988, 18.371], [9.157, 8.923, 16.451], [5.781, 0.974, 23.444], [6.989, 7.925, 19.804], [0.86, 2.725, 21.634], [0.86, 9.726, 21.633], [7.224, 4.474, 21.918], [1.622, 0.898, 19.828], [1.972, 0.976, 21.922], [2.611, 0.938, 17.751], [1.322, 9.466, 17.735], [7.222, 7.975, 21.918], [5.648, 9.685, 19.361], [6.512, 4.501, 19.754], [9.645, 8.099, 19.258], [3.388, 9.726, 21.438], [4.636, 6.224, 23.021], [6.109, 6.224, 21.631], [3.389, 6.227, 21.437], [6.92, 2.214, 17.636], [1.677, 8.085, 19.899], [0.531, 7.975, 23.445], [9.676, 0.872, 18.996], [6.876, 9.611, 17.82], [0.202, 2.654, 19.44], [5.224, 4.159, 17.165], [9.572, 4.268, 18.996], [0.531, 0.974, 23.445], [3.952, 9.91, 18.256], [5.781, 4.473, 23.443], [3.949, 6.048, 18.378], [6.311, 0.978, 19.91], [3.137, 3.55, 13.166], [8.415, 0.664, 17.039], [2.657, 4.241, 17.755], [10.211, 5.654, 13.307], [7.913, 4.454, 17.119], [6.632, 8.06, 12.95], [9.892, 9.948, 13.736], [5.084, 2.58, 13.25], [3.187, 1.218, 15.944], [1.462, 4.493, 19.777], [1.449, 8.708, 14.921], [3.444, 10.186, 14.34], [3.537, 7.578, 16.343], [5.338, 2.303, 15.74], [3.9, 2.278, 18.488], [5.578, 0.343, 14.397]]}, "run_times": ["melt and quench of 2 cells with the learned potential PET-MAD, 64 runs (160 atoms): 1,913 to 5,039 s each on 4 vCPUs (AMD EPYC, Intel Xeon).", "r²SCAN relaxation, 128 runs (160 atoms): 140 to 830 s each on 16 vCPUs (AMD EPYC, Intel Xeon).", "HSE06 single point, 4 runs (160 atoms): 437 to 638 s each on 16 vCPUs (AMD EPYC)."]}